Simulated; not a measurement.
{"formula": "La2GeS", "space_group": "R-3m", "property": "band gap", "method": {"name": "HSE06, without phonons or spin–orbit coupling", "program": "dft", "known_error": "In our tests HSE06 closed several narrow gaps, of up to 0.3 eV, and an optical one of 0.75 eV. A zero can also be false where the real crystal has a lower symmetry."}, "notes": ["The calculation keeps the crystal's symmetry, so it could miss a gap that needs orbitals or charges to order, or atoms to pair."], "structure": {"cell": {"a": 4.318, "c": 20.967}, "sites": [["La", "6c", 0, 0, 0.2501], ["Ge", "3a", 0, 0, 0], ["S", "3b", 0, 0, 0.5]], "relaxed_in": "r²SCAN+rVV10", "starting_structure": "a calculated one from the Alexandria database"}, "values": {"band_gap_eV": 0.0}, "ground_state": {"method": "r²SCAN+rVV10", "program": "dft", "energy_above_hull_meV_per_atom": 37, "band_gap_eV": 0.0, "magnetic_order": "none"}, "notes_on_the_results": {"notes": ["The valence and conduction bands overlap, by at least 0.35 eV.", "The remaining notes are on the crystal's structure and ground state.", "The crystal lies 37 meV per atom above another structure of this formula, one from Alexandria in space group I4_1/amd."]}, "run_times": {"this_property": ["HSE06 single point with band energies (4 atoms, 196 k-points, bands at 9 k-points): 22 s on 16 vCPUs (AMD EPYC)."]}}